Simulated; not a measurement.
{"formula": "SrAu3Ga3", "space_group": "Pmmn", "property": "relaxed structure and formation energy", "method": {"name": "r²SCAN", "program": "our DFT code", "known_error": "On alloys and other crystals with few anions or none in our tests, it missed measured formation enthalpies by 0.05 eV per atom and volumes by 1.5% on average. Its competing phases and elements may have used any of our builds. Put on one zero, their energies agreed within 0.13 meV per atom in nine of ten, but about one magnetic run in fifty ended in another state."}, "notes": ["A learned potential took the relaxation's first steps, and DFT finished it. No distortion of lower symmetry was looked for, except any that an order of spins or orbitals brings, so the crystal may be unstable against one.", "The values with spin–orbit coupling rest on a further run, with no atom moved. All the others leave it out. In our tests on six compounds, our DFT code and VASP differed by 0.01 eV per atom on average in the coupling's effect on the formation energy.", "The hull is built from a list of measured and predicted phases of these elements, in the same method. Most of those were relaxed by a learned potential and then loosely by DFT, which in a few left the potential's cell as it was.", "In our tests the cohesive energies of 22 transition metals missed by 0.4 eV per atom on average, and a compound carries its elements' errors in proportion.", "The states at the Fermi level are averaged over about 0.1 eV.", "A label such as Au1 counts that element's sites, in the structure's order.", "The formation energy is relative to fcc Sr (ferromagnetic in r²SCAN, unlike the real metal; the moments lower that metal by about 8 meV per Sr atom), fcc Au and α-Ga.", "Our list of phases has no other structure of this formula, so none was compared."], "values": {"formation_energy_eV_per_atom": -0.53, "energy_above_hull_meV_per_atom": 0, "cohesive_energy_eV_per_atom": 3.47, "band_gap_eV": 0.0, "states_at_fermi_level_per_eV_per_atom": 0.34, "unenhanced_sommerfeld_coefficient_mJ_per_K2_per_mol_of_atoms": 0.79, "density_g_per_cm3": 10.49, "volume_Å3_per_atom": 20.07, "magnetic_order": "none", "formation_energy_with_spin_orbit_eV_per_atom": -0.546, "band_gap_with_spin_orbit_eV": 0.0, "states_at_fermi_level_with_spin_orbit_per_eV_per_atom": 0.34, "dimensions_of_bonding": 3, "is_polar": false, "nearest_neighbours_Å": {"Au–Ga": 2.55, "Sr–Au": 3.27}, "neighbours": {"Sr": "8 Au (4 at 3.27, 2 at 3.42 and 2 at 3.52 Å) and 10 Ga at 3.39 to 3.85 Å", "Au1": "7 Ga (6 at 2.66 and 1 at 2.87 Å) and 2 Sr at 3.52 Å", "Au2": "4 Ga (1 at 2.55, 2 at 2.73 and 1 at 2.76 Å), 3 Au (2 at 2.86 and 1 at 3.18 Å) and 3 Sr (2 at 3.27 and 1 at 3.42 Å)", "Ga1": "7 Au (4 at 2.73, 2 at 2.76 and 1 at 2.87 Å), 4 Ga at 3.57 Å and 4 Sr (2 at 3.80 and 2 at 3.85 Å)", "Ga2": "4 Au (1 at 2.55 and 3 at 2.66 Å), 3 Ga (1 at 2.79 and 2 at 3.03 Å) and 3 Sr (2 at 3.39 and 1 at 3.46 Å)"}, "lowest_mixture_of_other_formulas": [{"formula": "SrAu2Ga2", "space_group": "P4/nmm", "share_of_atoms": 0.429, "formation_energy_eV_per_atom": -0.64, "structure_is_from": "the Materials Project"}, {"formula": "Sr2Au6Ga3", "space_group": "R-3c", "share_of_atoms": 0.314, "formation_energy_eV_per_atom": -0.605, "structure_is_from": "the Materials Project"}, {"formula": "AuGa2", "space_group": "Fm-3m", "share_of_atoms": 0.257, "formation_energy_eV_per_atom": -0.225, "structure_is_from": "the Materials Project"}], "energy_above_that_mixture_meV_per_atom": -8}, "structure": {"origin_choice": 2, "cell": {"a": 4.436, "b": 7.248, "c": 8.738}, "sites": [["Sr", "2a", 0.25, 0.25, 0.2459], ["Au", "2b", 0.25, 0.75, 0.4417], ["Au", "4e", 0.25, 0.0308, 0.8996], ["Ga", "2b", 0.25, 0.75, 0.1136], ["Ga", "4e", 0.25, 0.0575, 0.6083]], "relaxed_in": "r²SCAN", "before_relaxation": {"source": "a guess, made by putting other elements into another crystal's structure, and relaxing or resizing it with learned potentials", "space_group": "Pmmn", "origin_choice": 2, "cell": {"a": 4.39, "b": 7.387, "c": 8.749}, "sites": [["Sr", "2a", 0.25, 0.25, 0.2465], ["Au", "2b", 0.25, 0.75, 0.4529], ["Au", "4e", 0.25, 0.0445, 0.8953], ["Ga", "2b", 0.25, 0.75, 0.0746], ["Ga", "4e", 0.25, 0.06, 0.6065]]}}, "notes_on_the_results": {"notes": ["No lower state came from starting with parallel spins."]}, "run_times": {"relaxation_and_ground_state": ["The learned potential PET-MAD, first guess at the structure, which DFT may not use (14 atoms): 12 s on 4 vCPUs (AMD EPYC).", "Our DFT code, r²SCAN single point, 4 runs (14 atoms): from 18 s (108 k-points, light settings) to 26 s (108 k-points, spin-polarised, light settings) on 4 vCPUs (AMD EPYC), summing to 87 s.", "Our DFT code, r²SCAN single point (14 atoms, 320 k-points): 13 s on 16 vCPUs (AMD EPYC).", "Our DFT code, r²SCAN relaxation (14 atoms, 144 k-points, 9 steps): 25 s on 16 vCPUs (AMD EPYC).", "Our DFT code, r²SCAN single point with band energies (14 atoms, 168 k-points, bands at 170 k-points): 25 s on 16 vCPUs (AMD EPYC).", "Our DFT code, r²SCAN single point with density of states (14 atoms, 72 k-points, 576-point k-mesh for the density of states): 17 s on 16 vCPUs (AMD EPYC).", "Our DFT code, r²SCAN+SOC single point with density of states (14 atoms, 72 k-points, 576-point k-mesh for the density of states): 51 s on 16 vCPUs (AMD EPYC).", "Together these used 42 vCPU-minutes."]}}